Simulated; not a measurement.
{"formula": "Sc2MgNi3", "space_group": "P4/mmm", "property": "plasma frequency and Fermi velocity", "method": {"name": "r²SCAN", "program": "The DFT code and BoltzTraP2 26.3.1", "known_error": "In our tests on 28 metals, its plasma frequencies missed the measured ones by 13% in the median and were mostly too high, most of all in the magnets Fe and FeSn, at 1.7 and 2.6 times the measured."}, "notes": ["BoltzTraP2 interpolated the bands from 528 irreducible k-points. The sums over the Fermi surface are at 300 K, without spin–orbit coupling. The plasma frequency is Drude's, unscreened. All electrons are taken to have one mean free path λ, which isn't calculated. Correlations that make electrons heavier are left out."], "structure": {"cell": {"a": 3.125, "c": 9.232}, "sites": [["Sc", "2g", 0, 0, 0.3283], ["Mg", "1a", 0, 0, 0], ["Ni", "1d", 0.5, 0.5, 0.5], ["Ni", "2h", 0.5, 0.5, 0.165]], "relaxed_in": "r²SCAN", "starting_structure": "a calculated one from the Alexandria database"}, "values": {"plasma_frequency_eV": 5.74, "rms_fermi_velocity_1e5_m_per_s": 5.72, "resistivity_times_mean_free_path_1e-16_ohm_m2": 8.74, "lowest_plasma_frequency_eV": 5.48, "highest_plasma_frequency_eV": 6.22, "resistivity_times_mean_free_path_along_best_axis_1e-16_ohm_m2": 7.33, "resistivity_times_mean_free_path_along_worst_axis_1e-16_ohm_m2": 9.68}, "ground_state": {"method": "r²SCAN", "program": "dft", "energy_above_hull_meV_per_atom": 52, "magnetic_order": "none"}, "notes_on_the_results": {"notes": ["The plasma frequency is 5.48 eV in the ab plane and 6.22 along c, with a root mean square of 5.74. On their own k-mesh, these sums have 0.58 states per eV and atom at the Fermi level.", "The resistivity times λ is 9.68 × 10⁻¹⁶ Ω m² in the ab plane and 7.33 along c, with a harmonic mean of 8.74."]}, "run_times": {"this_property": ["r²SCAN single point with band energies, 4 runs (6 atoms, 486 k-points): from 11 s (bands at 98 k-points) to 25 s (bands at 320 k-points) on 4 vCPUs (AMD EPYC), summing to 72 s.", "r²SCAN single point with band energies (6 atoms, 486 k-points, bands at 528 k-points): 10 s on 16 vCPUs (AMD EPYC).", "BoltzTraP2, band interpolation and Boltzmann transport, 3 runs (6 atoms, 5 bands): from 7 s (98 irreducible k-points) to 9 s (528 irreducible k-points) on 4 vCPUs (AMD EPYC), summing to 25 s.", "Together these used 9.1 vCPU-minutes."]}}